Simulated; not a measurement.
{"formula": "La2Mn2C3", "space_group": "C2/m", "property": "altermagnetism and spin splitting", "method": {"name": "r²SCAN", "program": "dft", "known_error": "Its classing of a given order agreed with a second analysis for all 137 antiferromagnets in our tests, so it is as sure as the calculated order and structure."}, "notes": ["In the calculated order, spins are opposed in all of the Mn–Mn pairs at 2.55 Å and in none at 3.53 Å. The real crystal's pattern can be another.", "The remaining notes are on the crystal's structure and ground state.", "r²SCAN can give a metal moments that are too large, or that the real one lacks, and can choose the wrong order."], "caution": "The crystal's structure or ground state is in some doubt; see the notes after the results.", "structure": {"cell": {"a": 11.596, "b": 3.527, "c": 6.593, "beta": 130.59}, "sites": [["La", "4i", 0.431, 0, 0.1924], ["Mn", "4i", 0.1993, 0, 0.3193], ["C", "2a", 0, 0, 0], ["C", "4i", 0.2062, 0, 0.6313]], "relaxed_in": "r²SCAN", "starting_structure": "a guess, made by putting other elements into a known structure and scaling its cell"}, "values": {"is_altermagnet": false, "largest_spin_moment_within_a_sphere_μB": 1.62}, "ground_state": {"method": "r²SCAN", "program": "dft", "energy_above_hull_meV_per_atom": 91, "magnetic_order": "antiferromagnetic"}, "notes_on_the_results": {"notes": ["It isn't an altermagnet, since an inversion takes one spin's atoms to the other's, which makes the two spins' bands the same at every k-point. None of the orders that were searched is one.", "The remaining notes are on the crystal's structure and ground state.", "The crystal's relaxation moved far from the starting structure.", "Another structure of this formula, one from Alexandria in space group C2/m too but with its atoms arranged differently, lies 7 meV per atom below the crystal."]}}